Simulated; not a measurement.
{"formula": "RuP4", "space_group": "P-1", "property": "Seebeck coefficient against doping and temperature", "of": {"carriers": "holes"}, "method": {"name": "Boltzmann equation at a constant relaxation time, on r²SCAN's bands with spin–orbit coupling", "program": "The DFT code and BoltzTraP2 26.3.1"}, "notes": ["BoltzTraP2 interpolated the bands from 628 k-points that symmetry leaves distinct, and misses further points near the edges by about 2 meV.", "Each mass is that of one parabolic band with as many holes and the same conductivity or Seebeck coefficient.", "The values without an axis are for grains of all orientations side by side. In so low a symmetry the axes are the conductivity's principal ones, which are found anew at each doping and temperature.", "While one sign of carrier conducts, the coefficient depends on how the relaxation time changes with energy, and not on its length. The second set of values has scattering in proportion to the density of states, which in doped crystals missed measurements by more, nearly always falling short, and sometimes had the wrong sign.", "The highest power factor is sought among the dopings of 10¹⁷ to 10²¹ per cm³ that give the coefficient the carriers' own sign, and leave the Fermi level within 0.5 eV of the gap.", "Doping only moves the Fermi level in the static crystal's bands, which is crude at 10²¹ per cm³. Phonon drag and polarons are left out, and whether the crystal can be so doped or so heated isn't calculated.", "The remaining notes are on the crystal's structure and ground state.", "The gap in r²SCAN is typically 20 to 30% too narrow, by our tests."], "caution": "Some of these results are doubtful; see the notes after them.", "values": {"net_doping_per_cm3": [1e+18, 1e+19, 1e+20, 1e+21], "seebeck_coefficient_microvolt_per_K": {"300 K": [600, 403, 220, 74], "600 K": [700, 502, 306, 126], "900 K": [731, 550, 353, 163]}, "seebeck_coefficient_with_scattering_by_density_of_states_microvolt_per_K": {"300 K": [491, 297, 130, 28], "600 K": [616, 418, 228, 70], "900 K": [641, 482, 286, 108]}, "seebeck_coefficient_by_axis_microvolt_per_K": {"best conducting": {"300 K": [606, 410, 227, 77], "600 K": [702, 504, 308, 122], "900 K": [734, 544, 346, 151]}, "second": {"300 K": [589, 393, 209, 70], "600 K": [697, 499, 305, 135], "900 K": [728, 560, 364, 181]}, "third": {"300 K": [589, 392, 209, 68], "600 K": [696, 498, 303, 132], "900 K": [723, 561, 365, 185]}}, "conductivity_over_relaxation_time_1e18_per_ohm_m_s": {"300 K": [0.038, 0.38, 3.7, 28], "600 K": [0.029, 0.29, 2.8, 23], "900 K": [0.022, 0.22, 2.2, 18]}, "conductivity_over_relaxation_time_by_axis_1e18_per_ohm_m_s": {"best conducting": {"300 K": [0.071, 0.7, 6.9, 56], "600 K": [0.056, 0.55, 5.4, 45], "900 K": [0.043, 0.42, 4.1, 35]}, "second": {"300 K": [0.026, 0.25, 2.4, 16], "600 K": [0.018, 0.18, 1.7, 14], "900 K": [0.014, 0.14, 1.4, 12]}, "third": {"300 K": [0.018, 0.18, 1.7, 11], "600 K": [0.013, 0.13, 1.2, 9.5], "900 K": [0.01, 0.099, 0.97, 8.4]}}, "undoped_seebeck_coefficient_microvolt_per_K": {"900 K": -85}, "undoped_seebeck_coefficient_with_scattering_by_density_of_states_microvolt_per_K": {"900 K": -407}, "undoped_seebeck_coefficient_by_axis_microvolt_per_K": {"best conducting": {"900 K": 80}, "second": {"900 K": -178}, "third": {"900 K": -302}}, "undoped_conductivity_over_relaxation_time_1e18_per_ohm_m_s": {"900 K": 0.0042}, "undoped_conductivity_over_relaxation_time_by_axis_1e18_per_ohm_m_s": {"best conducting": {"900 K": 0.006}, "second": {"900 K": 0.0036}, "third": {"900 K": 0.003}}, "undoped_carriers_of_each_sign_per_cm3": {"900 K": 8.5e+16}, "fermi_level_below_the_valence_band_top_eV": {"300 K": [-0.1, -0.04, 0.02, 0.13], "600 K": [-0.29, -0.17, -0.04, 0.11], "900 K": [-0.5, -0.32, -0.14, 0.07]}, "conductivity_mass_in_electron_masses": {"300 K": [0.74, 0.74, 0.77, 1.0], "600 K": [0.98, 0.98, 1.0, 1.2], "900 K": [1.3, 1.3, 1.3, 1.5]}, "seebeck_mass_in_electron_masses": {"300 K": [2.3, 2.3, 2.5, 2.6], "600 K": [2.5, 2.5, 2.5, 2.4], "900 K": [2.4, 2.4, 2.4, 2.3]}, "highest_power_factor_over_relaxation_time_1e10_W_per_m_K2_s": {"300 K": 21, "600 K": 40, "900 K": 49}, "doping_at_that_power_factor_per_cm3": {"300 K": 3e+20, "600 K": 5e+20, "900 K": 8e+20}, "seebeck_coefficient_at_that_power_factor_microvolt_per_K": {"300 K": 142, "600 K": 174, "900 K": 184}, "gap_of_these_bands_eV": 1.31}, "structure": {"cell": {"a": 4.732, "b": 7.17, "c": 7.548, "alpha": 111.1, "beta": 90.37, "gamma": 100.52}, "sites": [["Ru", "1a", 0, 0, 0], ["Ru", "2i", 0.0587, 0.6265, 0.3291], ["P", "2i", 0.1787, 0.1616, 0.7849], ["P", "2i", 0.2059, 0.7042, 0.8759], ["P", "2i", 0.273, 0.4272, 0.4508], ["P", "2i", 0.3409, 0.914, 0.5625], ["P", "2i", 0.3912, 0.1691, 0.2316], ["P", "2i", 0.4016, 0.6317, 0.0993]], "relaxed_in": "r²SCAN", "starting_structure": "a measured one from the Crystallography Open Database"}, "ground_state": {"method": "r²SCAN", "program": "dft", "energy_above_hull_meV_per_atom": 0, "magnetic_order": "none"}, "notes_on_the_results": {"notes": ["The undoped crystal's own electrons and holes change the coefficient by 10 μV/K or more up to 10¹⁸ per cm³ at 900 K, and the second set's often at heavier doping and lower temperature too. Those values hang on the gap, and on giving electrons and holes the same relaxation time. r²SCAN usually makes a gap too narrow. HSE06 gives these bands a gap of 1.92 eV.", "The bands have a gap of 1.31 eV, against a gap of 1.31 eV without spin–orbit coupling.", "Within 0.3 eV of their top, the valence bands have maxima at a point near k = (−0.24, 0.37, 0.23) (2 valleys), at a point near k = (−0.35, 0.02, 0.03) (2 valleys, 0.02 eV lower), at a point near k = (0.48, 0.13, −0.32) (2 valleys, 0.05 eV lower), at a point near k = (0.26, −0.42, 0.48) (2 valleys, 0.26 eV lower) and further off at other points. Here k is in the reciprocal axes of the conventional cell. Valleys with a barrier of under 15 meV between them count as one.", "The undoped values hang on the gap, and the coefficient above all on the assumption that electrons and holes have the same relaxation time. At 900 K they hold only for a perfect crystal, since a real one's defects can outnumber so few carriers. At 300 and 600 K the gap is too wide for the sums to give them."], "on_the_method": {"known_error": "In our only tests with gaps over 1 eV in r²SCAN, on three oxides and TiCoSb, whose gaps reach 2.2 eV, it fell short of all 14 measured coefficients, typically by a third."}}, "run_times": {"this_property": ["r²SCAN+SOC single point with band energies, 3 runs (15 atoms, 45 k-points): from 27 s (bands at 91 k-points) to 1.7 min (bands at 306 k-points) on 16 vCPUs (AMD EPYC), summing to 3.3 min.", "BoltzTraP2, band interpolation and Boltzmann transport (15 atoms, 13 bands, 628 irreducible k-points): 9 s on 4 vCPUs (Intel Xeon).", "BoltzTraP2, band interpolation and search for valleys (15 atoms, 13 bands, 628 irreducible k-points): 6 s on 4 vCPUs (Intel Xeon).", "Together these used 54 vCPU-minutes."]}}